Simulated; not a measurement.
{"material": "monolayer phosphorene on RuO₂(110)", "family": "contacts to monolayer semiconductors", "design": {"channel": "phosphorene", "contact": "RuO2", "face": null}, "system": "monolayer phosphorene on RuO₂(110)", "channel": "phosphorene", "contact": "RuO₂", "contact_structure": "rutile", "contact_face": "(110)", "method": "One unstrained sheet on a slab of the contact, relaxed in r²SCAN+rVV10 by our DFT code, with 0.1 eV of Gaussian smearing, from a structure that the learned potential PET-MAD had chosen and relaxed. The free sheet's HSE06 band edges, with spin–orbit shifts from r²SCAN in VASP, are placed by the electrostatic potential at the sheet's innermost atoms. The values are the cells' weighted mean.", "check_against_measurements": {"summary": "Against published spectra of 18 monolayers on clean conductors (such as those of Bruix et al.), hole barriers were 0.20 eV off (root mean square, and 0.64 at worst), and the change from one channel to another 0.13 eV off, while three monolayer transistors' electron barriers (Xing et al. and Liu et al.) were 0.16 to 0.63 eV under the calculated ones. The change from one contact to another is much less sure: in those spectra it was 0.23 eV off, no better than predicting no change (0.20), and in devices, mostly of thicker flakes that were calculated as one sheet, it was 0.34 eV off against 0.42, a gain that rests on one laboratory's series, with only 5 of 14 large calculated changes measured at half their size or more. One more measured contact gave no result, as its relaxation didn't settle. A later comparison, with one spectrum each of MoSSe, WSSe, PtTe₂, phosphorene, arsenene and PbI₂ (such as that of Sakano et al.), was worse: their hole barriers were 0.38 eV off (0.73 for phosphorene), and a change of channel 0.41 eV, against 0.73 for predicting none. Beyond those, only the dichalcogenides of Mo and W, PtSe₂, InSe and GaSe were compared. The other properties, the metallic compounds and most of the other contacts weren't.", "properties": {"electron barrier": {"bar": "missed, with an error of 0.23 eV in a change of contact in spectra, against 0.20 for predicting no change, though it met the bar in devices and, over all the spectra, for a change of channel", "least_change_taken_as_resolved": "0.45 eV"}, "hole barrier": {"bar": "missed, with an error of 0.23 eV in a change of contact in spectra, against 0.20 for predicting no change, though it met the bar in devices and, over all the spectra, for a change of channel", "least_change_taken_as_resolved": "0.45 eV"}}, "failed": {"a barrier's change between two contacts, against spectra": "an error in a change of 0.23 eV, against a bar of 0.40 and 0.20 for predicting no change, though it beat that against devices"}}, "limits": "This is an ideal, clean and static contact to an undoped sheet, unlike a metal that is evaporated straight onto one. The free sheet's edges are moved rigidly, which leaves out the contact's screening of the gap and the mixing of their states. Barriers read from transistors can be far lower. Only pure Fe, Co and Ni have spin, and no charge density wave is looked for. The sheet can shift one thin slab's work function by up to about 0.3 eV.", "notes": ["a spacing that is marked as unreliable counted the atoms within 0.9 Å of the sheet's lowest, and the one beside it is of its whole lowest plane"], "caution": "Some of these results are doubtful; see the notes after them.", "definitions": "The electron barrier is the sheet's conduction edge less the Fermi level, and the hole barrier the Fermi level less its valence edge. The spacing is between the two facing planes of atoms. The work of separation parts the two without letting either relax.", "free_sheet": {"structure": "black phosphorus", "lattice_A": [3.287, 4.587], "ionisation_energy_eV": 5.432, "electron_affinity_eV": 3.915}, "values": {"electron_barrier_eV": 0.341, "hole_barrier_eV": 1.176, "work_function_of_slab_underside_eV": 5.456, "vacuum_level_change_on_adding_sheet_eV": -1.087, "rigid_work_of_separation_J_per_m2": 1.865, "spacing_between_outer_planes_A": 1.571}, "cells": [{"contact_thickness": "9 planes", "contact_strains": [0.0408, -0.0153], "area_A2": 60.3, "weight": 0.5, "values": {"electron_barrier_eV": 0.287, "hole_barrier_eV": 1.23, "work_function_of_slab_underside_eV": 5.435, "vacuum_level_change_on_adding_sheet_eV": -1.128, "rigid_work_of_separation_J_per_m2": 2.592, "spacing_between_outer_planes_A": 1.314}, "largest_force_eV_per_A": 0.022, "structure_from_learned_potential": {"cell_A": [[6.573, 0.0, 0.0], [0.0, 9.173, 0.0], [0.0, 0.0, 26.961]], "symbols": ["P", "P", "P", "P", "P", "P", "P", "P", "P", "P", "P", "P", "P", "P", "P", "P", "O", "O", "O", "O", "O", "O", "O", "O", "O", "Ru", "Ru", "Ru", "Ru", "Ru", "Ru", "O", "O", "O", "O", "O", "O", "O", "O", "O", "O", "O", "O", "Ru", "Ru", "Ru", "Ru", "Ru", "Ru", "O", "O", "O", "O", "O", "O", "O", "O", "O", "O", "O", "O", "Ru", "Ru", "Ru", "Ru", "Ru", "Ru", "O", "O", "O"], "positions_A": [[3.276, 1.894, 19.941], [4.919, 3.363, 19.822], [4.85, 3.956, 17.642], [3.28, 5.535, 17.567], [3.28, 6.306, 19.687], [4.916, 7.761, 19.828], [4.908, 8.728, 17.83], [3.276, 10.188, 17.885], [6.564, 1.887, 19.961], [8.208, 3.364, 19.821], [8.28, 3.955, 17.64], [6.566, 5.347, 17.545], [6.566, 6.33, 19.561], [8.215, 7.759, 19.832], [8.22, 8.725, 17.834], [6.566, 10.181, 17.906], [-0.003, 0.023, 15.648], [-0.003, 3.044, 15.63], [-0.009, 6.032, 16.161], [4.558, 7.639, 14.536], [4.547, 1.525, 14.519], [4.549, 4.584, 14.527], [2.009, 7.638, 14.54], [2.021, 1.525, 14.521], [2.018, 4.584, 14.528], [-0.002, 7.664, 14.496], [-0.004, 1.534, 14.498], [-0.003, 4.559, 14.481], [3.284, -0.01, 14.399], [3.284, 3.047, 14.39], [3.284, 6.116, 14.429], [0.0, 0.0, 13.243], [0.0, 3.058, 13.243], [0.0, 6.115, 13.243], [3.287, 0.0, 12.534], [3.287, 3.058, 12.534], [3.287, 6.115, 12.534], [1.279, 7.644, 11.298], [1.279, 1.529, 11.298], [1.279, 4.586, 11.298], [5.294, 7.644, 11.298], [5.294, 1.529, 11.298], [5.294, 4.586, 11.298], [3.287, 7.644, 11.291], [3.287, 1.529, 11.291], [3.287, 4.586, 11.291], [0.0, 0.0, 11.291], [0.0, 3.058, 11.291], [0.0, 6.115, 11.291], [3.287, 0.0, 10.017], [3.287, 3.058, 10.017], [3.287, 6.115, 10.017], [0.0, 0.0, 9.379], [0.0, 3.058, 9.379], [0.0, 6.115, 9.379], [4.566, 7.644, 8.031], [4.566, 1.529, 8.031], [4.566, 4.586, 8.031], [2.008, 7.644, 8.031], [2.008, 1.529, 8.031], [2.008, 4.586, 8.031], [0.0, 7.644, 8.112], [0.0, 1.529, 8.112], [0.0, 4.586, 8.112], [3.287, 0.0, 8.112], [3.287, 3.058, 8.112], [3.287, 6.115, 8.112], [0.0, 0.0, 7.0], [0.0, 3.058, 7.0], [0.0, 6.115, 7.0]]}, "structure_after_dft": {"cell_A": [[6.573, 0.0, 0.0], [0.0, 9.173, 0.0], [0.0, 0.0, 26.961]], "symbols": ["P", "P", "P", "P", "P", "P", "P", "P", "P", "P", "P", "P", "P", "P", "P", "P", "O", "O", "O", "O", "O", "O", "O", "O", "O", "Ru", "Ru", "Ru", "Ru", "Ru", "Ru", "O", "O", "O", "O", "O", "O", "O", "O", "O", "O", "O", "O", "Ru", "Ru", "Ru", "Ru", "Ru", "Ru", "O", "O", "O", "O", "O", "O", "O", "O", "O", "O", "O", "O", "Ru", "Ru", "Ru", "Ru", "Ru", "Ru", "O", "O", "O"], "positions_A": [[3.19, 1.326, 18.999], [4.779, 2.844, 19.12], [4.629, 3.876, 17.123], [3.126, 5.476, 17.268], [3.255, 5.779, 19.478], [4.881, 7.322, 19.764], [4.795, 7.767, 17.616], [3.246, 9.264, 17.075], [6.466, 1.425, 19.106], [8.139, 2.796, 18.916], [8.066, 3.569, 16.774], [6.492, 5.132, 17.307], [6.537, 5.865, 19.471], [8.217, 7.278, 19.802], [8.226, 7.841, 17.684], [6.485, 9.126, 17.467], [0.008, 0.114, 15.928], [0.232, 2.93, 15.954], [-0.046, 6.042, 16.044], [4.594, 7.643, 14.671], [4.65, 1.576, 14.62], [4.6, 4.602, 14.561], [1.982, 7.644, 14.66], [1.968, 1.543, 14.558], [1.979, 4.615, 14.524], [0.0, 7.649, 14.531], [0.031, 1.543, 14.496], [0.001, 4.574, 14.486], [3.296, 0.056, 14.69], [3.295, 3.06, 14.584], [3.285, 6.132, 14.592], [0.0, 0.0, 13.324], [0.0, 3.058, 13.324], [0.0, 6.115, 13.324], [3.287, 0.0, 12.657], [3.287, 3.058, 12.657], [3.287, 6.115, 12.657], [1.279, 7.644, 11.418], [1.279, 1.529, 11.418], [1.279, 4.586, 11.418], [5.294, 7.644, 11.418], [5.294, 1.529, 11.418], [5.294, 4.586, 11.418], [3.287, 7.644, 11.414], [3.287, 1.529, 11.414], [3.287, 4.586, 11.414], [0.0, 0.0, 11.414], [0.0, 3.058, 11.414], [0.0, 6.115, 11.414], [3.287, 0.0, 10.146], [3.287, 3.058, 10.146], [3.287, 6.115, 10.146], [0.0, 0.0, 9.534], [0.0, 3.058, 9.534], [0.0, 6.115, 9.534], [4.566, 7.644, 8.178], [4.566, 1.529, 8.178], [4.566, 4.586, 8.178], [2.008, 7.644, 8.178], [2.008, 1.529, 8.178], [2.008, 4.586, 8.178], [0.0, 7.644, 8.253], [0.0, 1.529, 8.253], [0.0, 4.586, 8.253], [3.287, 0.0, 8.253], [3.287, 3.058, 8.253], [3.287, 6.115, 8.253], [0.0, 0.0, 7.159], [0.0, 3.058, 7.159], [0.0, 6.115, 7.159]]}}, {"contact_thickness": "12 planes", "contact_strains": [0.0408, -0.0153], "area_A2": 60.3, "weight": 0.5, "values": {"electron_barrier_eV": 0.395, "hole_barrier_eV": 1.122, "work_function_of_slab_underside_eV": 5.476, "vacuum_level_change_on_adding_sheet_eV": -1.047, "rigid_work_of_separation_J_per_m2": 1.138, "spacing_between_outer_planes_A": 1.828}, "largest_force_eV_per_A": 0.035, "structure_from_learned_potential": {"cell_A": [[6.573, 0.0, 0.0], [0.0, 9.173, 0.0], [0.0, 0.0, 30.142]], "symbols": ["P", "P", "P", "P", "P", "P", "P", "P", "P", "P", "P", "P", "P", "P", "P", "P", "O", "O", "O", "O", "O", "O", "O", "O", "O", "Ru", "Ru", "Ru", "Ru", "Ru", "Ru", "O", "O", "O", "O", "O", "O", "O", "O", "O", "O", "O", "O", "Ru", "Ru", "Ru", "Ru", "Ru", "Ru", "O", "O", "O", "O", "O", "O", "O", "O", "O", "O", "O", "O", "Ru", "Ru", "Ru", "Ru", "Ru", "Ru", "O", "O", "O", "O", "O", "O", "O", "O", "O", "O", "O", "O", "Ru", "Ru", "Ru", "Ru", "Ru", "Ru", "O", "O", "O"], "positions_A": [[3.278, 1.901, 23.124], [4.919, 3.371, 23.003], [4.849, 3.962, 20.821], [3.28, 5.541, 20.741], [3.28, 6.312, 22.861], [4.916, 7.765, 23.006], [4.909, 8.735, 21.011], [3.278, 10.195, 21.068], [6.564, 1.895, 23.142], [8.209, 3.371, 23.002], [8.281, 3.96, 20.82], [6.566, 5.35, 20.723], [6.566, 6.335, 22.738], [8.215, 7.765, 23.009], [8.22, 8.734, 21.013], [6.566, 10.189, 21.087], [-0.004, 0.024, 18.828], [-0.003, 3.045, 18.81], [-0.008, 6.034, 19.337], [4.557, 7.64, 17.718], [4.546, 1.525, 17.701], [4.548, 4.584, 17.707], [2.008, 7.639, 17.721], [2.021, 1.525, 17.703], [2.018, 4.584, 17.708], [-0.002, 7.665, 17.675], [-0.005, 1.534, 17.678], [-0.004, 4.56, 17.66], [3.283, -0.01, 17.58], [3.283, 3.047, 17.571], [3.283, 6.117, 17.611], [0.0, 0.0, 16.422], [0.0, 3.058, 16.422], [0.0, 6.115, 16.422], [3.287, 0.0, 15.716], [3.287, 3.058, 15.716], [3.287, 6.115, 15.716], [1.279, 7.644, 14.475], [1.279, 1.529, 14.475], [1.279, 4.586, 14.475], [5.294, 7.644, 14.475], [5.294, 1.529, 14.475], [5.294, 4.586, 14.475], [3.287, 7.644, 14.476], [3.287, 1.529, 14.476], [3.287, 4.586, 14.476], [0.0, 0.0, 14.476], [0.0, 3.058, 14.476], [0.0, 6.115, 14.476], [3.287, 0.0, 13.235], [3.287, 3.058, 13.235], [3.287, 6.115, 13.235], [0.0, 0.0, 12.531], [0.0, 3.058, 12.531], [0.0, 6.115, 12.531], [4.566, 7.644, 11.296], [4.566, 1.529, 11.296], [4.566, 4.586, 11.296], [2.008, 7.644, 11.296], [2.008, 1.529, 11.296], [2.008, 4.586, 11.296], [0.0, 7.644, 11.288], [0.0, 1.529, 11.288], [0.0, 4.586, 11.288], [3.287, 0.0, 11.288], [3.287, 3.058, 11.288], [3.287, 6.115, 11.288], [0.0, 0.0, 10.021], [0.0, 3.058, 10.021], [0.0, 6.115, 10.021], [3.287, 0.0, 9.378], [3.287, 3.058, 9.378], [3.287, 6.115, 9.378], [1.279, 7.644, 8.032], [1.279, 1.529, 8.032], [1.279, 4.586, 8.032], [5.294, 7.644, 8.032], [5.294, 1.529, 8.032], [5.294, 4.586, 8.032], [3.287, 7.644, 8.113], [3.287, 1.529, 8.113], [3.287, 4.586, 8.113], [0.0, 0.0, 8.113], [0.0, 3.058, 8.113], [0.0, 6.115, 8.113], [3.287, 0.0, 7.0], [3.287, 3.058, 7.0], [3.287, 6.115, 7.0]]}, "structure_after_dft": {"cell_A": [[6.573, 0.0, 0.0], [0.0, 9.173, 0.0], [0.0, 0.0, 30.142]], "symbols": ["P", "P", "P", "P", "P", "P", "P", "P", "P", "P", "P", "P", "P", "P", "P", "P", "O", "O", "O", "O", "O", "O", "O", "O", "O", "Ru", "Ru", "Ru", "Ru", "Ru", "Ru", "O", "O", "O", "O", "O", "O", "O", "O", "O", "O", "O", "O", "Ru", "Ru", "Ru", "Ru", "Ru", "Ru", "O", "O", "O", "O", "O", "O", "O", "O", "O", "O", "O", "O", "Ru", "Ru", "Ru", "Ru", "Ru", "Ru", "O", "O", "O", "O", "O", "O", "O", "O", "O", "O", "O", "O", "Ru", "Ru", "Ru", "Ru", "Ru", "Ru", "O", "O", "O"], "positions_A": [[3.284, 1.881, 22.941], [4.929, 3.355, 22.862], [4.836, 3.969, 20.662], [3.284, 5.579, 20.609], [3.284, 6.28, 22.761], [4.917, 7.745, 22.943], [4.92, 8.676, 20.919], [3.283, 10.139, 20.886], [6.57, 1.881, 23.016], [8.212, 3.355, 22.862], [8.306, 3.969, 20.662], [6.571, 5.364, 20.642], [6.57, 6.32, 22.692], [8.224, 7.745, 22.944], [8.22, 8.676, 20.919], [6.57, 10.137, 20.947], [-0.0, 0.03, 18.792], [0.0, 3.05, 18.788], [-0.002, 6.084, 19.279], [4.577, 7.642, 17.709], [4.551, 1.529, 17.683], [4.577, 4.59, 17.689], [1.996, 7.642, 17.709], [2.022, 1.529, 17.683], [1.996, 4.59, 17.689], [-0.0, 7.65, 17.676], [0.0, 1.539, 17.649], [-0.0, 4.579, 17.654], [3.287, -0.012, 17.59], [3.286, 3.063, 17.586], [3.287, 6.12, 17.628], [0.0, 0.0, 16.41], [0.0, 3.058, 16.41], [0.0, 6.115, 16.41], [3.287, 0.0, 15.726], [3.287, 3.058, 15.726], [3.287, 6.115, 15.726], [1.279, 7.644, 14.496], [1.279, 1.529, 14.496], [1.279, 4.586, 14.496], [5.294, 7.644, 14.496], [5.294, 1.529, 14.496], [5.294, 4.586, 14.496], [3.287, 7.644, 14.494], [3.287, 1.529, 14.494], [3.287, 4.586, 14.494], [0.0, 0.0, 14.494], [0.0, 3.058, 14.494], [0.0, 6.115, 14.494], [3.287, 0.0, 13.252], [3.287, 3.058, 13.252], [3.287, 6.115, 13.252], [0.0, 0.0, 12.561], [0.0, 3.058, 12.561], [0.0, 6.115, 12.561], [4.566, 7.644, 11.324], [4.566, 1.529, 11.324], [4.566, 4.586, 11.324], [2.008, 7.644, 11.324], [2.008, 1.529, 11.324], [2.008, 4.586, 11.324], [0.0, 7.644, 11.32], [0.0, 1.529, 11.32], [0.0, 4.586, 11.32], [3.287, 0.0, 11.32], [3.287, 3.058, 11.32], [3.287, 6.115, 11.32], [0.0, 0.0, 10.055], [0.0, 3.058, 10.055], [0.0, 6.115, 10.055], [3.287, 0.0, 9.438], [3.287, 3.058, 9.438], [3.287, 6.115, 9.438], [1.279, 7.644, 8.087], [1.279, 1.529, 8.087], [1.279, 4.586, 8.087], [5.294, 7.644, 8.087], [5.294, 1.529, 8.087], [5.294, 4.586, 8.087], [3.287, 7.644, 8.165], [3.287, 1.529, 8.165], [3.287, 4.586, 8.165], [0.0, 0.0, 8.165], [0.0, 3.058, 8.165], [0.0, 6.115, 8.165], [3.287, 0.0, 7.065], [3.287, 3.058, 7.065], [3.287, 6.115, 7.065]]}}], "notes_on_the_results": {"notes": ["the two cells' spacings differ by over 0.5 Å, so they are bound in unlike ways, and their mean is neither one's", "in the first cell, the atoms of the sheet's lowest plane differ in height by 0.9 Å, so the barriers are means over unlike places", "in the slab's own method the sheet's conduction edge lies at +0.08 eV from the Fermi level, so with 0.1 eV of smearing electrons enter that band and hold the Fermi level there; the electron barrier uses HSE06's edge with its spin–orbit shift, which lies at +0.26 eV from that one", "a bond in the sheet has changed by over 10%, so the barriers only say where the free sheet's edges would lie"]}, "run_times": ["starting structure from the learned potential PET-MAD, 2 runs (70 to 88 atoms): 94 to 102 s each on 16 vCPUs (AMD EPYC).", "r²SCAN+rVV10 relaxation in our DFT code, 3 runs (70 to 88 atoms): 257 to 766 s each on 16 vCPUs (AMD EPYC, Intel Xeon).", "r²SCAN+rVV10 single point in our DFT code, 2 runs (70 to 88 atoms): 55 to 74 s each on 60 vCPUs (AMD EPYC).", "r²SCAN+rVV10 single points on the whole and its two parts in our DFT code, 2 runs (70 to 88 atoms): 85 to 150 s each on 16 vCPUs (AMD EPYC, Intel Xeon)."]}